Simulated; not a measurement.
{"formula": "Cs2Hg2PtBr8", "space_group": "C2/m", "property": "relaxed structure and formation energy", "method": {"name": "r²SCAN+rVV10", "program": "our DFT code"}, "notes": ["The values with spin–orbit coupling rest on a further run, with no atom moved. All the others leave it out. In our tests on six compounds, our DFT code and VASP differed by 0.01 eV per atom on average in the coupling's effect on the formation energy.", "The hull is built from a list of measured and predicted phases of these elements, in the same method. Most of those were relaxed by a learned potential and then loosely by DFT, which in a few left the potential's cell as it was.", "In our tests the cohesive energies of 22 transition metals missed by 0.4 eV per atom on average, and a compound carries its elements' errors in proportion.", "A label such as Br1 counts that element's sites, in the structure's order.", "The formation energy is relative to bcc Cs, solid Hg, fcc Pt and solid Br₂.", "Our list of phases has no other structure of this formula, so none was compared.", "In our tests on compounds of Rh, Ir, Pd, Pt or Au with oxygen or a halogen, the gap in r²SCAN+rVV10 was typically 30 to 50% narrower than HSE06's, which may itself be too wide.", "With spin–orbit coupling a gap in r²SCAN+rVV10 is usually too narrow, so it needn't be nearer the real one than the gap without."], "structure": {"cell": {"a": 12.356, "b": 7.148, "c": 10.469, "beta": 111.46}, "sites": [["Cs", "4i", 0.3891, 0, 0.1695], ["Hg", "4i", 0.1288, 0, 0.3979], ["Pt", "2a", 0, 0, 0], ["Br", "4i", 0.0873, 0, 0.692], ["Br", "4i", 0.3442, 0, 0.5071], ["Br", "8j", 0.1281, 0.24, 0.1444]], "relaxed_in": "r²SCAN+rVV10", "before_relaxation": {"source": "a calculated one, made by putting other elements into a structure from the Materials Project or the Crystallography Open Database and relaxing it with the learned potential PET-OMat", "space_group": "C2/m", "cell": {"a": 12.763, "b": 7.654, "c": 11.203, "beta": 110.37}, "sites": [["Cs", "4i", 0.389, 0, 0.1663], ["Hg", "4i", 0.1289, 0, 0.3814], ["Pt", "2a", 0, 0, 0], ["Br", "4i", 0.0785, 0, 0.686], ["Br", "4i", 0.3354, 0, 0.4894], ["Br", "8j", 0.1217, 0.2265, 0.1346]]}}, "values": {"formation_energy_eV_per_atom": -0.989, "energy_above_hull_meV_per_atom": 21, "cohesive_energy_eV_per_atom": 2.61, "band_gap_eV": 1.96, "gap_is_direct": true, "least_direct_gap_eV": 1.96, "density_g_per_cm3": 5.79, "volume_Å3_per_atom": 33.1, "magnetic_order": "none", "formation_energy_with_spin_orbit_eV_per_atom": -0.979, "band_gap_with_spin_orbit_eV": 1.67, "least_direct_gap_with_spin_orbit_eV": 1.71, "dimensions_of_bonding": 3, "is_polar": false, "nearest_neighbours_Å": {"Pt–Br": 2.45, "Hg–Br": 2.48, "Cs–Br": 3.58}, "neighbours": {"Cs": "10 Br at 3.58 to 3.83 Å", "Hg": "5 Br (2 at 2.48 to 2.49 and 3 at 3.16 to 3.30 Å, the nearest two 175° apart) [2 more Br at 3.69 Å]", "Pt": "4 Br at 2.45 Å [PtBr₄ square]", "Br1": "2 Hg at 2.49 and 3.30 Å (99° apart) and 2 Cs at 3.83 Å", "Br2": "1 Hg at 2.48 Å and 2 Cs at 3.76 and 3.77 Å", "Br3": "1 Pt at 2.45 Å, 1 Hg at 3.16 Å (Pt–Br–Hg 87°) and 3 Cs (2 at 3.58 and 1 at 3.71 Å)"}, "shortest_distances_of_other_pairs_Å": {"Hg–Pt": 3.88}, "lowest_mixture_of_other_formulas": [{"formula": "CsHg2Br5", "space_group": "P2_1/m", "share_of_atoms": 0.615, "formation_energy_eV_per_atom": -0.947, "structure_is_from": "the Materials Project"}, {"formula": "Cs2PtBr6", "space_group": "Fm-3m", "share_of_atoms": 0.346, "formation_energy_eV_per_atom": -1.235, "structure_is_from": "the Materials Project"}, {"formula": "Pt", "share_of_atoms": 0.038}], "energy_above_that_mixture_meV_per_atom": 21}, "notes_on_the_results": {"notes": ["DFT reaches this structure both by itself and after a learned potential has taken the relaxation's first steps. No distortion of lower symmetry was looked for, except any that an order of spins or orbitals brings, so the crystal may be unstable against one.", "Through its 5 Br, Hg shares edges with 1 Hg and 1 Pt. Through its 4 Br, Pt shares edges with 2 Hg. That count leaves out Cs.", "No moments survive from a start with parallel spins.", "The band gap is direct, at Γ."], "on_the_method": {"known_error": "On compounds with a large volume per atom in our tests, it missed measured formation enthalpies by 0.06 eV per atom and volumes by 1.7% on average. Its competing phases and elements may have used any of our builds. Put on one zero, their energies agreed within 0.13 meV per atom in nine of ten, but about one magnetic run in fifty ended in another state."}}, "run_times": {"relaxation_and_ground_state": ["The learned potential PET-MAD, first guess at the structure, which DFT may not use (13 atoms): 10 s on 4 vCPUs (AMD EPYC).", "Our DFT code, r²SCAN+rVV10 single point, 3 runs (13 atoms): from 11 s (18 k-points) to 27 s (24 k-points, spin-polarised) on 4 vCPUs (Intel Xeon), summing to 58 s.", "Our DFT code, r²SCAN+rVV10 single point (13 atoms, 96 k-points): 10 s on 16 vCPUs (Intel Xeon).", "Our DFT code, r²SCAN+rVV10 relaxation, 3 runs (13 atoms): from 4 s (15 k-points, 5 steps) to 11 s (18 k-points, 2 steps) on 16 vCPUs, summing to 21 s.", "Our DFT code, r²SCAN+rVV10 single point with band energies (13 atoms, 24 k-points, bands at 61 k-points): 17 s on 16 vCPUs (Intel Xeon).", "Our DFT code, r²SCAN+rVV10 single point with band energies (13 atoms, 24 k-points, bands at 13 k-points): 14 s on 4 vCPUs (Intel Xeon).", "Our DFT code, r²SCAN+rVV10+SOC single point with band energies, 2 runs (13 atoms, 18 k-points): 6 s (with a search for the band edges over many further k-points) and 34 s (bands at 10 k-points) on 16 vCPUs.", "Together these used 29 vCPU-minutes."]}}